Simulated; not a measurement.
{"formula": "BaAl2(P2O7)2", "space_group": "P-1", "property": "doping limits", "method": {"name": "r²SCAN supercells of the charged native defects, at one k-point, corrected for their size, and set against HSE06's band edges", "program": "VASP 6.6.1, with our DFT code for the band edges and the permittivity, and pydefect 0.10.1 for the correction", "known_error": "Where two crystals' limits differed by 0.75 eV or more, the one with the lower value had reached the higher measured carrier density in 26 of 26 p-type pairs, mostly against three oxides, and 36 of 47 n-type ones, and in wide gaps the limits can be too hopeful by 0.7 eV or more."}, "notes": ["The limits are from vacancies of Ba, Al, P and O; the vacancy of a whole P₂O₇ ion; interstitial Ba, Al, P and O; the antisites O on Ba, O on Al, O on P, Ba on O, Al on O, Al on Ba, P on O, P on Al and Al on P. Of the sites of O, only three were calculated. Net charges are in brackets, with any spin. With its electrons paired, each is taken at its usual charges, or, if it has none, at growing charges of both signs, up to one that is too great for it, and beyond 4 only as far as its ions' full charges lead. Unpaired electrons are tried where one of those states has a level for them. A listed state needn't be the defect's stable one anywhere in the gap, and at a high charge may include carriers that the host traps beside it. No molecular ion was calculated as an interstitial. The supercell has 84 atoms, and its images lie 9.6 Å apart. There, at one mean-value k-point, away from Γ, VASP relaxed 196 defect structures with PBEsol, and then, with r²SCAN, each defect's best at each charge that it held. A relaxation stops, often at its first step in the second functional, once it is predicted to gain under 4 meV more in the first or 8 meV in the second, and that gain is counted. One that runs out of steps may have up to 50 meV left. The size correction (after Kumagai and Oba) uses a static permittivity of 5.5 to 7.7 by axis.", "A limit is the Fermi level at which the first of these native defects costs nothing, and says nothing of whether a dopant dissolves or is shallow.", "The remaining notes are on the crystal's structure and ground state.", "The gap in r²SCAN is typically 20 to 30% too narrow, by our tests."], "caution": "Some of these results are doubtful; see the notes after them.", "values": {"host_band_gap_eV": 7.47, "p_type_limit_above_valence_band_eV": 1.27, "n_type_limit_below_conduction_band_eV": 2.6, "growth_for_these_limits": "the best for each doping", "are_only_lower_bounds": true}, "structure": {"cell": {"a": 6.041, "b": 6.088, "c": 7.778, "alpha": 96.59, "beta": 102.3, "gamma": 104.67}, "sites": [["Ba", "1a", 0, 0, 0], ["Al", "2i", 0.3775, 0.6907, 0.2293], ["P", "2i", 0.1808, 0.4648, 0.8073], ["P", "2i", 0.4881, 0.2444, 0.3372], ["O", "2i", 0.0747, 0.6762, 0.2627], ["O", "2i", 0.2259, 0.6382, 0.9772], ["O", "2i", 0.2464, 0.6144, 0.6593], ["O", "2i", 0.3238, 0.3692, 0.2371], ["O", "2i", 0.3328, 0.3001, 0.8288], ["O", "2i", 0.4293, 0.0077, 0.2225], ["O", "2i", 0.4789, 0.2409, 0.5271]], "relaxed_in": "r²SCAN", "starting_structure": "a guess, made by putting other elements into another crystal's structure, and relaxing or resizing it with learned potentials"}, "ground_state": {"method": "r²SCAN", "program": "our DFT code", "energy_above_hull_meV_per_atom": 0, "magnetic_order": "none"}, "notes_on_the_results": {"notes": ["Aligned by the mean electrostatic potential, HSE06's valence-band top lies 0.88 eV below r²SCAN's, and its conduction-band bottom 0.27 eV above r²SCAN's, whose gap is 6.32 eV with the supercell's settings. The chemical potentials are bounded by the crystal's competing phases, calculated in our DFT code with r²SCAN at 0 K, and by O₂ at 1000 K and 1 bar, with free energies from CODATA and the NIST-JANAF tables. Any lower form of its own formula is ignored.", "p-type limit: 1.27 eV, counted from the valence-band top into the gap. With the Fermi level there, interstitial Ba (2+) costs nothing. This is in the growth that favours p-type doping most, with chemical potentials, counted from the elements at 0 K, of −8.01 eV for Ba, −7.49 eV for Al, −5.27 eV for P and −1.10 eV for O, in equilibrium with O₂ gas at 1000 K and 1 bar, solid AlPO₄ from the Materials Project and solid AlP₃O₉ from the Materials Project.", "In that growth, with the Fermi level at the valence-band top, the formation energies, in the order in which the donors would pin it, are −2.54 eV for interstitial Ba (2+), −2.63 eV for the P₂O₇ vacancy (4+), −1.22 eV for P on Al (2+), −1.15 eV for the O vacancy (2+), −1.65 eV for interstitial Al (3+), −1.93 eV for Ba on O (4+), −0.35 eV for Ba on O (3+, spin 1/2), 0.85 eV for Al on O (5+), 1.20 eV for Al on O (4+, spin 1/2), 0.66 eV for Al on Ba (2+, spin 1/2), 1.13 eV for interstitial P (3+), 1.40 eV for the P₂O₇ vacancy (3+, spin 1/2), 0.49 eV for Al on Ba (+), 1.16 eV for Ba on O (2+), 3.17 eV for P on O (5+), 2.57 eV for Al on O (3+), 4.30 eV for P on O (4+, spin 1/2), 2.65 eV for interstitial Al (2+, spin 1/2), 1.32 eV for the O vacancy (+, spin 1/2), 2.93 eV for interstitial P (2+, spin 1/2), 4.59 eV for P on O (3+), 2.57 eV for P on Al (+, spin 1/2), 7.80 eV for O on Ba (3+, spin 1/2), 10.67 eV for O on Ba (4+), 2.72 eV for interstitial Ba (+, spin 1/2), 5.80 eV for Al on O (2+, spin 1/2), 6.20 eV for O on Ba (2+, spin 1), 6.32 eV for P on O (2+, spin 1/2), 6.36 eV for O on P (2+, spin 1/2), 7.76 eV for O on Al (2+, spin 3/2), 5.84 eV for O on Ba (+, spin 1/2), 6.28 eV for Ba on O (+, spin 1/2), 7.06 eV for O on P (+), 8.26 eV for P on O (+), 8.30 eV for O on Al (+, spin 1) and 9.00 eV for Al on O (+). Where a defect costs more at a greater charge, by these energies it never takes that charge with the Fermi level in the gap. Interstitial Ba (2+) has 7 O at 2.72 to 2.98 Å and 1 P at 3.28 Å.", "n-type limit: 2.60 eV, counted from the conduction-band bottom into the gap. With the Fermi level there, the Ba vacancy (2−) costs nothing. This is in the growth that favours n-type doping most, with chemical potentials, counted from the elements at 0 K, of −4.63 eV for Ba, −3.48 eV for Al, 0.00 eV for P and −3.42 eV for O, in equilibrium with elemental P, solid AlPO₄ from the Materials Project and solid Ba₂P₂O₇ from the Materials Project.", "In that growth, with the Fermi level at the conduction-band bottom, the formation energies, in the order in which the acceptors would pin it, are −5.19 eV for the Ba vacancy (2−), −3.35 eV for interstitial O (2−), −2.77 eV for Al on P (2−), −3.35 eV for the Al vacancy (3−), −3.32 eV for O on Ba (3−, spin 1/2), −3.49 eV for O on Ba (4−), −2.86 eV for the P vacancy (5−), −2.78 eV for O on Al (5−), −1.74 eV for O on Al (4−, spin 1/2), −1.30 eV for the P vacancy (4−, spin 1/2), 0.15 eV for P on O (−), 1.83 eV for O on P (5−), 0.92 eV for O on Ba (2−), 1.11 eV for the Al vacancy (2−, spin 1/2), 1.78 eV for O on Al (3−), 2.47 eV for O on P (4−, spin 1/2), 3.54 eV for Al on O (4−, spin 1/2), 3.25 eV for Al on O (3−), 1.21 eV for interstitial O (−, spin 1/2), 1.39 eV for the Ba vacancy (−, spin 1/2), 1.76 eV for Al on P (−, spin 1/2), 3.99 eV for Ba on O (2−), 6.07 eV for O on P (3−), 4.35 eV for Al on O (2−, spin 1/2), 5.42 eV for O on Al (2−, spin 1/2), 8.33 eV for O on P (2−, spin 1/2), 5.04 eV for Ba on O (−, spin 1/2), 5.22 eV for O on Ba (−, spin 1/2), 7.47 eV for Al on O (−), 10.36 eV for O on Al (−) and 12.31 eV for O on P (−). Where a defect costs more at a greater charge, by these energies it never takes that charge with the Fermi level in the gap. For a lower form of O on Al (5−), O on P (7−), a lower form of Ba on O (2−), Ba on O (4−) and a lower form of Al on O (−) there is only a rough estimate from PBEsol, by which each would pin the Fermi level later. Around the Ba vacancy (2−), its 10 nearest O (at first 2.75 to 3.04 Å away) move about 0.05 Å outwards.", "HSE06 often falls short in a gap this wide. DD-RSH-CAM, a hybrid whose exact exchange follows the crystal's screening in r²SCAN, puts the band edges 10.3 eV apart, by our DFT code and without spin–orbit coupling. In oxides that is often 0.5 eV or more too wide. With its edges in place of HSE06's, the same defects would give a p-type limit of 3.26 eV and an n-type limit of 3.41 eV. That can't be trusted across so large a difference, but the limits from HSE06 are probably too hopeful.", "Interstitial P (5+), interstitial P (4+), O on Ba (5+), O on Al (3+), O on P (3+), P on O (7+) and P on O (6+) are left out, since each doesn't hold that charge here, and takes electrons from the valence band or from distant atoms. P on O (3−) and P on O (2−) are left out, since each doesn't hold that charge here, and gives electrons to the conduction band or to distant atoms. Whether a defect holds a charge was tested only in PBEsol or r²SCAN, so a state that is left out might be held with the Fermi level between r²SCAN's band edge and HSE06's. One of the runs for each of O on Ba (4−) and O on P (−) gave no usable energy, so a cheaper form may have been missed. A hole or an electron in a wide orbital that is made of a band's own states is taken to move with that band's edge from r²SCAN to HSE06. The formation energies above include that change, which is 1.76 eV for O on Ba (2+, spin 1), 5.29 eV for O on Ba (4+), 0.88 eV for O on Ba (+, spin 1/2), 3.53 eV for O on Ba (3+, spin 1/2), 0.88 eV for Al on Ba (2+, spin 1/2) and 0.88 eV for the Ba vacancy (−, spin 1/2)."]}, "run_times": {"this_property": ["Our DFT code, r²SCAN single point (21 atoms, 45 k-points): 14 s on 4 vCPUs (AMD EPYC).", "Our DFT code, HSE06 single point with band energies (21 atoms, 18 k-points, bands at 2 k-points): 75 s on 16 vCPUs (AMD EPYC).", "Our DFT code, r²SCAN single point with band energies (21 atoms, 80 k-points, bands at 4 k-points): 8 s on 16 vCPUs (AMD EPYC).", "Our DFT code, r²SCAN DFPT Γ-point phonons, permittivity and Born charges with their ground state (21 atoms, 45 k-points, further k-points of its own for the field's response): 46 s on 16 vCPUs (AMD EPYC).", "pydefect, finite-size charge corrections, 266 runs: 2 to 4 s each on 4 vCPUs, summing to 11 min.", "Our DFT code, r²SCAN DFPT permittivity and Born charges with their ground state (21 atoms, 45 k-points, further k-points of its own for the field's response): 25 s on 16 vCPUs (Intel Xeon).", "Our DFT code, RPA@r²SCAN dielectric matrix at one q-point with its ground state (21 atoms, 4 k-points, 1,110 empty bands, 150 eV screening cutoff): 33 s on 16 vCPUs (AMD EPYC).", "Our DFT code, DD-RSH-CAM single point (21 atoms, 18 k-points): 76 s on 16 vCPUs (Intel Xeon).", "Our DFT code, DD-RSH-CAM's screened stand-in single point with band energies (21 atoms, 18 k-points, bands at 2 k-points): 77 s on 16 vCPUs (Intel Xeon).", "Its runs, timed or not, include those on the perfect crystal, and any on an element, but not those behind its hull of competing phases."]}}